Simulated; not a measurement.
{"formula": "LaAg3P2S8", "space_group": "C2/c", "property": "point defect", "of": {"defect": "interstitial Ag"}, "method": {"name": "DD-RSH-CAM supercell at one k-point, with the atoms held where r²SCAN left them after a search in PBEsol, and corrected for its size", "program": "VASP 6.6.1, with our DFT code for the band gap and the permittivities, and pydefect 0.10.1 for the correction"}, "notes": ["Charges from +3 to −1 were calculated, in a supercell of 56 atoms whose images lie 9.5 Å apart. There, at one mean-value k-point, away from Γ, VASP relaxed twelve defect structures with PBEsol, and then, with r²SCAN, the best at each charge that the defect held. A relaxation stops, often at its first step in the second functional, once it is predicted to gain under 4 meV more in the first or 8 meV in the second, and that gain is counted. One that runs out of steps may have up to 50 meV left. The size correction (after Kumagai and Oba) uses a static permittivity of 7.1 to 12.4 by axis.", "VASP then ran DD-RSH-CAM on three of the defect's structures and on the perfect cell, with the atoms held. Those are the states that were stable in r²SCAN or might become so, with any other spin that lay lowest in PBEsol but that neither of the two could hold, and the hybrid hasn't tested any other charge. The valence-band top is the perfect cell's highest level, moved by r²SCAN's step from its k-point to the true top, and the gap of 3.7 eV is DD-RSH-CAM's by our DFT code. DD-RSH-CAM's share of exact exchange falls from 100% at short range to 18% at long range, which is the inverse of the crystal's electronic permittivity, and is half way between at 0.4 Å.", "Only its likeliest places were calculated, so a lower one may have been missed. Only the nearest neighbours are listed, so longer bonds may be left out.", "The remaining notes are on the crystal's structure and ground state.", "r²SCAN puts Cu's and Ag's filled d levels too high, so such a compound's gap is typically 0.6 to 1.1 eV too narrow, and can close."], "structure": {"cell": {"a": 16.995, "b": 9.477, "c": 9.63, "beta": 123.26}, "sites": [["Ag", "4e", 0, 0.0688, 0.25], ["Ag", "8f", 0.1488, 0.1105, 0.7663], ["La", "4e", 0, 0.4631, 0.25], ["P", "8f", 0.1003, 0.2504, 0.0679], ["S", "8f", 0.0402, 0.3131, 0.5756], ["S", "8f", 0.1256, 0.0516, 0.0173], ["S", "8f", 0.1391, 0.2494, 0.3094], ["S", "8f", 0.172, 0.3988, 0.0269]], "relaxed_in": "r²SCAN", "starting_structure": "a guess, made by putting other elements into another crystal's structure, and relaxing or resizing it with learned potentials"}, "values": {"host_band_gap_eV": 3.66, "stable_charges": [1, -1], "transition_levels": [{"charges": "+1/-1", "above_valence_band_eV": 2.64, "below_conduction_band_eV": 1.03}]}, "ground_state": {"method": "r²SCAN", "program": "our DFT code", "energy_above_hull_meV_per_atom": 12, "magnetic_order": "none"}, "notes_on_the_results": {"notes": ["As the Fermi level rises through the gap, the defect's charge goes from +1 to −1. (+1/−1) lies 2.64 eV above the valence-band top and 1.03 eV below the conduction-band bottom. It takes more than one electron at once (negative U), and there the charge 0 lies 0.17 eV higher.", "Counting from the valence-band top, the study from r²SCAN's energies, in HSE06's gap of 3.0 eV, has (+1/−1) at 2.03 eV. That puts (+1/−1) 1.01 eV below HSE06's conduction-band bottom.", "At a charge of +1, it has 3 S at 2.40 to 2.60 Å. At a charge of −1, it has 4 S at 2.43 to 2.81 Å and 1 Ag at 2.86 Å, and 2 S atoms have moved 0.7 to 0.9 Å off their sites.", "At a charge of −1 at least one starting structure didn't settle, or rearranged the whole cell, and is left out. Where Ag has a partly filled d or f shell, its levels are less sure, since its structures and spins come from semilocal functionals, and a hybrid too can misplace such a shell. Much of the conduction-band bottom lies on La, whose 4f levels r²SCAN misplaces, so the defect's levels are less sure than usual."], "on_the_method": {"known_error": "This sort of defect wasn't checked systematically, but donors' levels deeper than 0.1 eV were 0.4 eV from measured ones on average, and anion vacancies' 0.2 eV."}}, "run_times": {"this_property": ["Our DFT code, r²SCAN DFPT permittivity and Born charges with their ground state (28 atoms, 3×3×3 k-mesh, further k-points of its own for the field's response): 88 s on 16 vCPUs (Intel Xeon).", "Our DFT code, RPA@r²SCAN dielectric matrix at one q-point with its ground state (28 atoms, 1 k-point, 2,705 empty bands, 100 eV screening cutoff): 2.7 min on 16 vCPUs (Intel Xeon).", "Our DFT code, DD-RSH-CAM single point (28 atoms, 16 k-points): 2.9 min on 32 vCPUs (Intel Xeon).", "Our DFT code, DD-RSH-CAM's screened stand-in single point with band energies (28 atoms, 16 k-points, bands at 4 k-points): 2.6 min on 32 vCPUs (AMD EPYC).", "Our DFT code, r²SCAN single point (28 atoms, 16 k-points): 10 s on 4 vCPUs (AMD EPYC).", "Our DFT code, HSE06 single point with band energies (28 atoms, 16 k-points, bands at 4 k-points): 3.6 min on 32 vCPUs (Intel Xeon).", "Our DFT code, r²SCAN single point with band energies (28 atoms, 3×3×3 k-mesh, bands at 4 k-points): 15 s on 16 vCPUs (Intel Xeon).", "Our DFT code, r²SCAN DFPT Γ-point phonons, permittivity and Born charges with their ground state (28 atoms, 3×3×3 k-mesh, further k-points of its own for the field's response): 4.0 min on 16 vCPUs (Intel Xeon).", "pydefect, finite-size charge corrections, 13 runs: 2 to 3 s each on 4 vCPUs (AMD EPYC), summing to 33 s.", "Its runs, timed or not, include those on the perfect crystal, and the semilocal search for the defect's structures."]}}